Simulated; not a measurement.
{"material": "amorphous Si₀.₇Ga₀.₃O₁.₁₃N₀.₄₈ on GaN", "family": "amorphous insulators on GaN and silicon carbide", "design": {"channel": "GaN", "host": "Si", "guest": "Ga", "share": 0.3, "nitrogen": 0.3}, "what": "one periodic stack of amorphous Si₀.₇Ga₀.₃O₁.₁₃N₀.₄₈ and GaN(0001), with two interfaces", "formula": "Ga135H18N147O61Si35", "method": "Quenched from the melt with the learned potential PET-MAD, and partly relaxed in r²SCAN with the channel's inner planes held. The barriers use this stack's line-up, HSE06 edges for the channel, and dielectric-dependent PBE0 edges for the vibrating glass. The channel is two mirrored halves, whose backs are capped with hydrogen and face each other across a gap.", "check_against_measurements": {"summary": "Barriers for holes were compared with 18 photoemission values from three groups, mostly of simple oxides on GaN. A change of insulator within one group's values was 0.63 eV off, against 1.03 eV for predicting no change, but among the metal oxides alone it was hardly better than predicting no change. Barriers for electrons failed the same check (1.6 eV off, no better than no change), and oxynitrides, the interface's own dipole and the other properties are unchecked.", "properties": {"barrier for holes": {"bar": "missed, with an error in a change of 0.63 eV, where 0.5 was allowed and predicting no change gives 1.03", "least_change_taken_as_resolved": "0.65 eV"}}, "failed": {"barrier for electrons": "an error in a change of 1.63 eV, against a bar of 0.50 and 1.60 for predicting no change"}}, "known_limit": "Against 12 measured cases on GaN and SiC, ten of this method's conduction edges were within about 0.8 eV, as often high as low. MgO's was about 3 eV too low, and that of an oxide of Al and Ti 1.5 eV too high. So a change in the barrier for electrons between insulators was no better than predicting none.", "caveats": ["By our own rule, a cell is partly crystallised if its cations' strongest Bragg peak is over half a perfect crystal's. Glassy ones have 0.15 to 0.4 of it, and some lie between.", "The hybrid's gaps of these glasses can miss those of real films by about 2 eV either way. Silica's is 9.9 eV against a measured 8.9 (Afanas'ev and Stesmans, 2000), and MgO's barriers on GaN are 2.3 eV for holes and 0.1 for electrons, against a measured 1.2 and 2.8 (Supardan and colleagues, 2019)."], "against_photoemission": "This very pair wasn't compared. In the check's SiO₂ on GaN, the barrier for holes is within 0.1 eV of the median of 2 series of measurements (whose values span 1.2 eV). Nitrogen moves the valence edge, and this design may miss by another amount.", "quench_ps": 13.8, "partly_crystallised": false, "strongest_bragg_peak_of_the_cations": 0.216, "barriers_ev": {"electrons": 2.271, "holes": 0.567}, "r2scan_gap_at_one_k_point_ev": 1.131, "largest_force_left_ev_angstrom": 0.119, "structure_from_learned_potential": {"lattice_angstrom": [[9.567, 5.524, 0.0], [-9.567, 5.524, 0.0], [0.0, 0.0, 47.891]], "sites_fractional": [["Ga", 0.0047, 0.5064, 0.5867], ["Ga", 0.167, 0.838, 0.5859], ["Ga", 0.0043, 0.0087, 0.584], ["Ga", 0.1732, 0.3495, 0.5901], ["Ga", 0.3351, 0.672, 0.5832], ["Ga", 0.3363, 0.1695, 0.5874], ["Ga", 0.5072, 0.5029, 0.5884], ["Ga", 0.6717, 0.8375, 0.5837], ["Ga", 0.5057, 0.0064, 0.5849], ["Ga", 0.6694, 0.3347, 0.5849], ["Ga", 0.8404, 0.6754, 0.584], ["Ga", 0.837, 0.1704, 0.5848], ["N", 0.1685, 0.6726, 0.5715], ["N", 0.3377, 0.0047, 0.5727], ["N", 0.1744, 0.1808, 0.5746], ["N", 0.3419, 0.5061, 0.5734], ["N", 0.5039, 0.8387, 0.5721], ["N", 0.5021, 0.3349, 0.573], ["N", 0.6702, 0.6693, 0.5722], ["N", 0.8356, 0.0045, 0.5715], ["N", 0.6703, 0.1707, 0.5711], ["N", 0.8364, 0.504, 0.5737], ["N", 0.0036, 0.8399, 0.5706], ["N", 0.0047, 0.3388, 0.5734], ["Ga", 0.1664, 0.6676, 0.5313], ["Ga", 0.3336, 0.0007, 0.5319], ["Ga", 0.1688, 0.17, 0.5327], ["Ga", 0.3345, 0.4996, 0.5324], ["Ga", 0.5004, 0.8342, 0.5311], ["Ga", 0.4998, 0.3334, 0.5322], ["Ga", 0.6663, 0.666, 0.5316], ["Ga", 0.8337, 0.0006, 0.5311], ["Ga", 0.667, 0.167, 0.531], ["Ga", 0.834, 0.5003, 0.5319], ["Ga", 0.0008, 0.8341, 0.5308], ["Ga", 0.0016, 0.3343, 0.5323], ["N", 0.0, 0.5, 0.5183], ["N", 0.1667, 0.8333, 0.5183], ["N", 0.0, 0.0, 0.5183], ["N", 0.1667, 0.3333, 0.5183], ["N", 0.3333, 0.6667, 0.5183], ["N", 0.3333, 0.1667, 0.5183], ["N", 0.5, 0.5, 0.5183], ["N", 0.6667, 0.8333, 0.5183], ["N", 0.5, 0.0, 0.5183], ["N", 0.6667, 0.3333, 0.5183], ["N", 0.8333, 0.6667, 0.5183], ["N", 0.8333, 0.1667, 0.5183], ["Ga", 0.0, 0.5, 0.4774], ["Ga", 0.1667, 0.8333, 0.4774], ["Ga", 0.0, 0.0, 0.4774], ["Ga", 0.1667, 0.3333, 0.4774], ["Ga", 0.3333, 0.6667, 0.4774], ["Ga", 0.3333, 0.1667, 0.4774], ["Ga", 0.5, 0.5, 0.4774], ["Ga", 0.6667, 0.8333, 0.4774], ["Ga", 0.5, 0.0, 0.4774], ["Ga", 0.6667, 0.3333, 0.4774], ["Ga", 0.8333, 0.6667, 0.4774], ["Ga", 0.8333, 0.1667, 0.4774], ["N", 0.1667, 0.6667, 0.464], ["N", 0.3333, 1.0, 0.464], ["N", 0.1667, 0.1667, 0.464], ["N", 0.3333, 0.5, 0.464], ["N", 0.5, 0.8333, 0.464], ["N", 0.5, 0.3333, 0.464], ["N", 0.6667, 0.6667, 0.464], ["N", 0.8333, 1.0, 0.464], ["N", 0.6667, 0.1667, 0.464], ["N", 0.8333, 0.5, 0.464], ["N", 0.0, 0.8333, 0.464], ["N", 1.0, 0.3333, 0.464], ["Ga", 0.1667, 0.6667, 0.4232], ["Ga", 0.3333, 1.0, 0.4232], ["Ga", 0.1667, 0.1667, 0.4232], ["Ga", 0.3333, 0.5, 0.4232], ["Ga", 0.5, 0.8333, 0.4232], ["Ga", 0.5, 0.3333, 0.4232], ["Ga", 0.6667, 0.6667, 0.4232], ["Ga", 0.8333, 1.0, 0.4232], ["Ga", 0.6667, 0.1667, 0.4232], ["Ga", 0.8333, 0.5, 0.4232], ["Ga", 0.0, 0.8333, 0.4232], ["Ga", 1.0, 0.3333, 0.4232], ["N", 0.0, 0.5, 0.4098], ["N", 0.1667, 0.8333, 0.4098], ["N", 0.0, 0.0, 0.4098], ["N", 0.1667, 0.3333, 0.4098], ["N", 0.3333, 0.6667, 0.4098], ["N", 0.3333, 0.1667, 0.4098], ["N", 0.5, 0.5, 0.4098], ["N", 0.6667, 0.8333, 0.4098], ["N", 0.5, 0.0, 0.4098], ["N", 0.6667, 0.3333, 0.4098], ["N", 0.8333, 0.6667, 0.4098], ["N", 0.8333, 0.1667, 0.4098], ["Ga", 0.0, 0.5, 0.3689], ["Ga", 0.1667, 0.8333, 0.3689], ["Ga", 0.0, 0.0, 0.3689], ["Ga", 0.1667, 0.3333, 0.3689], ["Ga", 0.3333, 0.6667, 0.3689], ["Ga", 0.3333, 0.1667, 0.3689], ["Ga", 0.5, 0.5, 0.3689], ["Ga", 0.6667, 0.8333, 0.3689], ["Ga", 0.5, 0.0, 0.3689], ["Ga", 0.6667, 0.3333, 0.3689], ["Ga", 0.8333, 0.6667, 0.3689], ["Ga", 0.8333, 0.1667, 0.3689], ["N", 0.1667, 0.6667, 0.3556], ["N", 0.3333, 1.0, 0.3556], ["N", 0.1667, 0.1667, 0.3556], ["N", 0.3333, 0.5, 0.3556], ["N", 0.5, 0.8333, 0.3556], ["N", 0.5, 0.3333, 0.3556], ["N", 0.6667, 0.6667, 0.3556], ["N", 0.8333, 1.0, 0.3556], ["N", 0.6667, 0.1667, 0.3556], ["N", 0.8333, 0.5, 0.3556], ["N", 0.0, 0.8333, 0.3556], ["N", 1.0, 0.3333, 0.3556], ["H", 0.3333, 1.0, 0.3343], ["H", 0.1667, 0.1667, 0.3343], ["H", 0.3333, 0.5, 0.3343], ["H", 0.5, 0.8333, 0.3343], ["H", 0.6667, 0.6667, 0.3343], ["H", 0.6667, 0.1667, 0.3343], ["H", 0.8333, 0.5, 0.3343], ["H", 0.0, 0.8333, 0.3343], ["H", 1.0, 0.3333, 0.3343], ["Ga", 0.0068, 0.4996, 0.0041], ["Ga", 0.1738, 0.8418, 0.9972], ["Ga", 0.0002, 0.9926, 0.9984], ["Ga", 0.1713, 0.3322, 0.0008], ["Ga", 0.3331, 0.6649, 0.0013], ["Ga", 0.3384, 0.1742, 0.0013], ["Ga", 0.5054, 0.5032, 0.0028], ["Ga", 0.6693, 0.838, 0.0027], ["Ga", 0.4979, 0.9998, 0.9985], ["Ga", 0.6762, 0.3387, 0.0005], ["Ga", 0.8457, 0.6683, 0.0006], ["Ga", 0.8292, 0.1627, 0.9987], ["N", 0.1701, 0.6735, 0.0131], ["N", 0.3363, 0.0052, 0.0125], ["N", 0.1658, 0.1624, 0.0128], ["N", 0.3345, 0.5011, 0.0156], ["N", 0.498, 0.8343, 0.0142], ["N", 0.5076, 0.3353, 0.0141], ["N", 0.6784, 0.6725, 0.0129], ["N", 0.8393, 0.0023, 0.013], ["N", 0.665, 0.1657, 0.0129], ["N", 0.841, 0.5035, 0.0151], ["N", 0.0077, 0.833, 0.0138], ["N", 0.9993, 0.3272, 0.0131], ["Ga", 0.1679, 0.6691, 0.0543], ["Ga", 0.3337, 0.0001, 0.0538], ["Ga", 0.166, 0.1656, 0.054], ["Ga", 0.3331, 0.5003, 0.0552], ["Ga", 0.4991, 0.8337, 0.0546], ["Ga", 0.5011, 0.3332, 0.0547], ["Ga", 0.6687, 0.6676, 0.0544], ["Ga", 0.8352, 0.0011, 0.0541], ["Ga", 0.6662, 0.1661, 0.0538], ["Ga", 0.8337, 0.5006, 0.0553], ["Ga", 0.0016, 0.8335, 0.0542], ["Ga", 0.9995, 0.3312, 0.0544], ["N", 0.0, 0.5, 0.0676], ["N", 0.1667, 0.8333, 0.0676], ["N", 0.0, 0.0, 0.0676], ["N", 0.1667, 0.3333, 0.0676], ["N", 0.3333, 0.6667, 0.0676], ["N", 0.3333, 0.1667, 0.0676], ["N", 0.5, 0.5, 0.0676], ["N", 0.6667, 0.8333, 0.0676], ["N", 0.5, 0.0, 0.0676], ["N", 0.6667, 0.3333, 0.0676], ["N", 0.8333, 0.6667, 0.0676], ["N", 0.8333, 0.1667, 0.0676], ["Ga", 0.0, 0.5, 0.1085], ["Ga", 0.1667, 0.8333, 0.1085], ["Ga", 0.0, 0.0, 0.1085], ["Ga", 0.1667, 0.3333, 0.1085], ["Ga", 0.3333, 0.6667, 0.1085], ["Ga", 0.3333, 0.1667, 0.1085], ["Ga", 0.5, 0.5, 0.1085], ["Ga", 0.6667, 0.8333, 0.1085], ["Ga", 0.5, 0.0, 0.1085], ["Ga", 0.6667, 0.3333, 0.1085], ["Ga", 0.8333, 0.6667, 0.1085], ["Ga", 0.8333, 0.1667, 0.1085], ["N", 0.1667, 0.6667, 0.1218], ["N", 0.3333, 1.0, 0.1218], ["N", 0.1667, 0.1667, 0.1218], ["N", 0.3333, 0.5, 0.1218], ["N", 0.5, 0.8333, 0.1218], ["N", 0.5, 0.3333, 0.1218], ["N", 0.6667, 0.6667, 0.1218], ["N", 0.8333, 1.0, 0.1218], ["N", 0.6667, 0.1667, 0.1218], ["N", 0.8333, 0.5, 0.1218], ["N", 0.0, 0.8333, 0.1218], ["N", 1.0, 0.3333, 0.1218], ["Ga", 0.1667, 0.6667, 0.1627], ["Ga", 0.3333, 1.0, 0.1627], ["Ga", 0.1667, 0.1667, 0.1627], ["Ga", 0.3333, 0.5, 0.1627], ["Ga", 0.5, 0.8333, 0.1627], ["Ga", 0.5, 0.3333, 0.1627], ["Ga", 0.6667, 0.6667, 0.1627], ["Ga", 0.8333, 1.0, 0.1627], ["Ga", 0.6667, 0.1667, 0.1627], ["Ga", 0.8333, 0.5, 0.1627], ["Ga", 0.0, 0.8333, 0.1627], ["Ga", 1.0, 0.3333, 0.1627], ["N", 0.0, 0.5, 0.1761], ["N", 0.1667, 0.8333, 0.1761], ["N", 0.0, 0.0, 0.1761], ["N", 0.1667, 0.3333, 0.1761], ["N", 0.3333, 0.6667, 0.1761], ["N", 0.3333, 0.1667, 0.1761], ["N", 0.5, 0.5, 0.1761], ["N", 0.6667, 0.8333, 0.1761], ["N", 0.5, 0.0, 0.1761], ["N", 0.6667, 0.3333, 0.1761], ["N", 0.8333, 0.6667, 0.1761], ["N", 0.8333, 0.1667, 0.1761], ["Ga", 0.0, 0.5, 0.2169], ["Ga", 0.1667, 0.8333, 0.2169], ["Ga", 0.0, 0.0, 0.2169], ["Ga", 0.1667, 0.3333, 0.2169], ["Ga", 0.3333, 0.6667, 0.2169], ["Ga", 0.3333, 0.1667, 0.2169], ["Ga", 0.5, 0.5, 0.2169], ["Ga", 0.6667, 0.8333, 0.2169], ["Ga", 0.5, 0.0, 0.2169], ["Ga", 0.6667, 0.3333, 0.2169], ["Ga", 0.8333, 0.6667, 0.2169], ["Ga", 0.8333, 0.1667, 0.2169], ["N", 0.1667, 0.6667, 0.2303], ["N", 0.3333, 1.0, 0.2303], ["N", 0.1667, 0.1667, 0.2303], ["N", 0.3333, 0.5, 0.2303], ["N", 0.5, 0.8333, 0.2303], ["N", 0.5, 0.3333, 0.2303], ["N", 0.6667, 0.6667, 0.2303], ["N", 0.8333, 1.0, 0.2303], ["N", 0.6667, 0.1667, 0.2303], ["N", 0.8333, 0.5, 0.2303], ["N", 0.0, 0.8333, 0.2303], ["N", 1.0, 0.3333, 0.2303], ["H", 0.3333, 1.0, 0.2516], ["H", 0.1667, 0.1667, 0.2516], ["H", 0.3333, 0.5, 0.2516], ["H", 0.5, 0.8333, 0.2516], ["H", 0.6667, 0.6667, 0.2516], ["H", 0.6667, 0.1667, 0.2516], ["H", 0.8333, 0.5, 0.2516], ["H", 0.0, 0.8333, 0.2516], ["H", 1.0, 0.3333, 0.2516], ["Si", 0.4042, 0.9487, 0.8332], ["Si", 0.2071, 0.3524, 0.7053], ["O", 0.6275, 0.8469, 0.9649], ["Si", 0.7532, 0.4418, 0.8939], ["Si", 0.9037, 0.2268, 0.7731], ["O", 0.0473, 0.0578, 0.8823], ["O", 0.4474, 0.6452, 0.8086], ["O", 0.3969, 0.1261, 0.9051], ["O", 0.6129, 0.5488, 0.8241], ["Si", 0.8199, 0.8981, 0.8435], ["N", 0.3128, 0.6471, 0.96], ["O", 0.8862, 0.7156, 0.708], ["O", 0.9006, 0.0689, 0.8414], ["N", 0.7781, 0.8669, 0.8788], ["O", 0.4766, 0.0593, 0.8582], ["Si", 0.0107, 0.8716, 0.634], ["Si", 0.4912, 0.4349, 0.8467], ["O", 0.7049, 0.1824, 0.6699], ["Si", 0.3482, 0.7344, 0.8738], ["Si", 0.8691, 0.8378, 0.6908], ["Si", 0.6773, 0.1612, 0.6362], ["O", 0.7028, 0.7286, 0.6762], ["O", 0.5265, 0.5377, 0.8724], ["O", 0.1165, 0.6082, 0.7284], ["O", 0.7428, 0.3829, 0.9646], ["O", 0.9177, 0.6582, 0.9603], ["O", 0.6436, 0.8075, 0.6227], ["N", 0.9284, 0.8249, 0.847], ["O", 0.3039, 0.9775, 0.8135], ["Si", 0.6582, 0.9583, 0.7985], ["Ga", 0.3318, 0.988, 0.639], ["O", 0.0566, 0.2587, 0.7818], ["N", 0.543, 0.2955, 0.6799], ["Si", 0.4796, 0.3608, 0.7039], ["Si", 0.8, 0.4515, 0.7781], ["O", 0.2888, 0.6411, 0.7687], ["N", 0.3702, 0.4139, 0.6913], ["Si", 0.2962, 0.6403, 0.7346], ["Si", 0.1725, 0.4833, 0.9494], ["O", 0.8547, 0.5467, 0.8059], ["Si", 0.8828, 0.4962, 0.9493], ["O", 0.4661, 0.7612, 0.6734], ["O", 0.3491, 0.209, 0.9607], ["O", 0.1519, 0.8483, 0.7688], ["Ga", 0.9671, 0.3596, 0.9047], ["O", 0.9945, 0.9982, 0.6217], ["O", 0.3477, 0.7985, 0.7183], ["N", 0.6022, 0.9015, 0.7641], ["Si", 0.5906, 0.7559, 0.7525], ["N", 0.6183, 0.5107, 0.7186], ["O", 0.8136, 0.4301, 0.7003], ["Si", 0.31, 0.5396, 0.7905], ["N", 0.5648, 0.6833, 0.9159], ["O", 0.8829, 0.1716, 0.7408], ["O", 0.9001, 0.1899, 0.8917], ["O", 0.9757, 0.9253, 0.9624], ["Si", 0.2748, 0.9968, 0.781], ["O", 0.3684, 0.1695, 0.627], ["O", 0.0382, 0.5375, 0.6242], ["Ga", 0.5187, 0.6213, 0.6943], ["O", 0.3872, 0.3915, 0.917], ["O", 0.2776, 0.5688, 0.8663], ["N", 0.1932, 0.8759, 0.9548], ["Ga", 0.5578, 0.4802, 0.7587], ["Si", 0.5248, 0.2152, 0.7496], ["Si", 0.1791, 0.5514, 0.6374], ["N", 0.4824, 0.9852, 0.9566], ["O", 0.2265, 0.4762, 0.7261], ["O", 0.0252, 0.4877, 0.9632], ["Ga", 0.3664, 0.0658, 0.9407], ["O", 0.6605, 0.2942, 0.6244], ["Ga", 0.0473, 0.6953, 0.7506], ["N", 0.6136, 0.1729, 0.7247], ["O", 0.3045, 0.7989, 0.8478], ["N", 0.1561, 0.869, 0.6241], ["O", 0.3474, 0.4278, 0.7738], ["O", 0.7787, 0.1222, 0.9614], ["O", 0.8106, 0.5162, 0.8647], ["N", 0.4754, 0.6709, 0.7283], ["Ga", 0.5192, 0.9843, 0.7409], ["N", 0.1984, 0.3524, 0.9615], ["O", 0.1434, 0.4641, 0.9169], ["Si", 0.6426, 0.9906, 0.9483], ["Si", 0.3546, 0.361, 0.9504], ["Si", 0.6062, 0.6755, 0.8069], ["Ga", 0.31, 0.8001, 0.9409], ["Si", 0.3221, 0.7676, 0.6833], ["O", 0.3261, 0.6906, 0.6229], ["N", 0.5504, 0.4994, 0.6268], ["O", 0.3394, 0.395, 0.8355], ["N", 0.7053, 0.8462, 0.8161], ["O", 0.6592, 0.2729, 0.8893], ["N", 0.6409, 0.6648, 0.7724], ["Si", 0.0184, 0.8296, 0.9433], ["Si", 0.9449, 0.8819, 0.884], ["O", 0.4867, 0.2946, 0.8565], ["N", 0.9851, 0.8135, 0.9101], ["N", 0.6198, 0.3563, 0.7714], ["N", 0.886, 0.4632, 0.9153], ["O", 0.8768, 0.3581, 0.7758], ["Si", 0.4994, 0.1847, 0.8782], ["Si", 0.9879, 0.1538, 0.869], ["O", 0.5316, 0.9553, 0.8152], ["O", 0.9856, 0.8702, 0.6671], ["N", 0.5168, 0.0067, 0.6268], ["O", 0.1882, 0.4833, 0.8139], ["Ga", 0.8597, 0.6399, 0.8369], ["Ga", 0.1957, 0.2412, 0.7665], ["Si", 0.9628, 0.1425, 0.7152], ["O", 0.6628, 0.4948, 0.9116], ["O", 0.3331, 0.9089, 0.6727], ["Ga", 0.4979, 0.6639, 0.9511], ["O", 0.5172, 0.8082, 0.8718], ["N", 0.8846, 0.9751, 0.7072], ["O", 0.7875, 0.1124, 0.7942], ["Ga", 0.0441, 0.4726, 0.6977], ["O", 0.0999, 0.3098, 0.8585], ["O", 0.8057, 0.1566, 0.6224], ["Ga", 0.5208, 0.3327, 0.6421], ["Si", 0.6675, 0.2626, 0.6938], ["Si", 0.6306, 0.8294, 0.8957], ["O", 0.6459, 0.9574, 0.916], ["Si", 0.5363, 0.526, 0.9056], ["Ga", 0.5037, 0.8322, 0.6371], ["O", 0.4209, 0.2647, 0.7329], ["O", 0.2287, 0.1134, 0.7806], ["O", 0.3056, 0.7668, 0.9039], ["O", 0.1909, 0.4174, 0.6268], ["N", 0.494, 0.5026, 0.9647], ["Ga", 0.6854, 0.6747, 0.638], ["Si", 0.2266, 0.4428, 0.8442], ["N", 0.4261, 0.0527, 0.7628], ["N", 0.0374, 0.295, 0.6933], ["Si", 0.7919, 0.5548, 0.7186], ["N", 0.8602, 0.5686, 0.7509], ["O", 0.145, 0.2107, 0.7269], ["O", 0.8627, 0.7215, 0.6233], ["N", 0.1872, 0.6019, 0.6728]]}, "structure_after_r2scan": {"lattice_angstrom": [[9.567, 5.524, 0.0], [-9.567, 5.524, 0.0], [0.0, 0.0, 47.891]], "sites_fractional": [["Ga", 0.0006, 0.5023, 0.5864], ["Ga", 0.1612, 0.8333, 0.586], ["Ga", 0.9996, 0.004, 0.5847], ["Ga", 0.1686, 0.345, 0.5898], ["Ga", 0.3309, 0.6678, 0.5833], ["Ga", 0.3316, 0.1645, 0.5871], ["Ga", 0.5022, 0.4971, 0.588], ["Ga", 0.6668, 0.8331, 0.584], ["Ga", 0.5006, 0.0017, 0.585], ["Ga", 0.6651, 0.3302, 0.5852], ["Ga", 0.8353, 0.6708, 0.584], ["Ga", 0.8322, 0.1663, 0.5851], ["N", 0.1649, 0.669, 0.5714], ["N", 0.3327, 0.9999, 0.5726], ["N", 0.1694, 0.1759, 0.5747], ["N", 0.3376, 0.5023, 0.5732], ["N", 0.4999, 0.835, 0.572], ["N", 0.4983, 0.33, 0.5728], ["N", 0.6657, 0.6654, 0.5721], ["N", 0.8314, 0.0006, 0.5718], ["N", 0.6657, 0.1666, 0.5712], ["N", 0.8318, 0.4998, 0.5736], ["N", 0.9987, 0.8359, 0.5706], ["N", 1.0, 0.3342, 0.5732], ["Ga", 0.1661, 0.6674, 0.5314], ["Ga", 0.3332, 0.0001, 0.532], ["Ga", 0.168, 0.1693, 0.5328], ["Ga", 0.334, 0.4993, 0.5323], ["Ga", 0.5, 0.8339, 0.5313], ["Ga", 0.4995, 0.3329, 0.5321], ["Ga", 0.666, 0.6658, 0.5316], ["Ga", 0.8333, 0.0003, 0.5314], ["Ga", 0.6666, 0.1666, 0.5312], ["Ga", 0.8335, 0.4999, 0.532], ["Ga", 0.0004, 0.8338, 0.5309], ["Ga", 0.0009, 0.3337, 0.5324], ["N", 0.0, 0.5, 0.5183], ["N", 0.1667, 0.8333, 0.5183], ["N", 0.0, 0.0, 0.5183], ["N", 0.1667, 0.3333, 0.5183], ["N", 0.3333, 0.6667, 0.5183], ["N", 0.3333, 0.1667, 0.5183], ["N", 0.5, 0.5, 0.5183], ["N", 0.6667, 0.8333, 0.5183], ["N", 0.5, 0.0, 0.5183], ["N", 0.6667, 0.3333, 0.5183], ["N", 0.8333, 0.6667, 0.5183], ["N", 0.8333, 0.1667, 0.5183], ["Ga", 0.0, 0.5, 0.4774], ["Ga", 0.1667, 0.8333, 0.4774], ["Ga", 0.0, 0.0, 0.4774], ["Ga", 0.1667, 0.3333, 0.4774], ["Ga", 0.3333, 0.6667, 0.4774], ["Ga", 0.3333, 0.1667, 0.4774], ["Ga", 0.5, 0.5, 0.4774], ["Ga", 0.6667, 0.8333, 0.4774], ["Ga", 0.5, 0.0, 0.4774], ["Ga", 0.6667, 0.3333, 0.4774], ["Ga", 0.8333, 0.6667, 0.4774], ["Ga", 0.8333, 0.1667, 0.4774], ["N", 0.1667, 0.6667, 0.464], ["N", 0.3333, 1.0, 0.464], ["N", 0.1667, 0.1667, 0.464], ["N", 0.3333, 0.5, 0.464], ["N", 0.5, 0.8333, 0.464], ["N", 0.5, 0.3333, 0.464], ["N", 0.6667, 0.6667, 0.464], ["N", 0.8333, 1.0, 0.464], ["N", 0.6667, 0.1667, 0.464], ["N", 0.8333, 0.5, 0.464], ["N", 0.0, 0.8333, 0.464], ["N", 1.0, 0.3333, 0.464], ["Ga", 0.1667, 0.6667, 0.4232], ["Ga", 0.3333, 1.0, 0.4232], ["Ga", 0.1667, 0.1667, 0.4232], ["Ga", 0.3333, 0.5, 0.4232], ["Ga", 0.5, 0.8333, 0.4232], ["Ga", 0.5, 0.3333, 0.4232], ["Ga", 0.6667, 0.6667, 0.4232], ["Ga", 0.8333, 1.0, 0.4232], ["Ga", 0.6667, 0.1667, 0.4232], ["Ga", 0.8333, 0.5, 0.4232], ["Ga", 0.0, 0.8333, 0.4232], ["Ga", 1.0, 0.3333, 0.4232], ["N", 0.0, 0.5, 0.4098], ["N", 0.1667, 0.8333, 0.4098], ["N", 0.0, 0.0, 0.4098], ["N", 0.1667, 0.3333, 0.4098], ["N", 0.3333, 0.6667, 0.4098], ["N", 0.3333, 0.1667, 0.4098], ["N", 0.5, 0.5, 0.4098], ["N", 0.6667, 0.8333, 0.4098], ["N", 0.5, 0.0, 0.4098], ["N", 0.6667, 0.3333, 0.4098], ["N", 0.8333, 0.6667, 0.4098], ["N", 0.8333, 0.1667, 0.4098], ["Ga", 0.0, 0.5, 0.3689], ["Ga", 0.1667, 0.8333, 0.3689], ["Ga", 0.0, 0.0, 0.3689], ["Ga", 0.1667, 0.3333, 0.3689], ["Ga", 0.3333, 0.6667, 0.3689], ["Ga", 0.3333, 0.1667, 0.3689], ["Ga", 0.5, 0.5, 0.3689], ["Ga", 0.6667, 0.8333, 0.3689], ["Ga", 0.5, 0.0, 0.3689], ["Ga", 0.6667, 0.3333, 0.3689], ["Ga", 0.8333, 0.6667, 0.3689], ["Ga", 0.8333, 0.1667, 0.3689], ["N", 0.1667, 0.6667, 0.3556], ["N", 0.3333, 1.0, 0.3556], ["N", 0.1667, 0.1667, 0.3556], ["N", 0.3333, 0.5, 0.3556], ["N", 0.5, 0.8333, 0.3556], ["N", 0.5, 0.3333, 0.3556], ["N", 0.6667, 0.6667, 0.3556], ["N", 0.8333, 1.0, 0.3556], ["N", 0.6667, 0.1667, 0.3556], ["N", 0.8333, 0.5, 0.3556], ["N", 0.0, 0.8333, 0.3556], ["N", 1.0, 0.3333, 0.3556], ["H", 0.3333, 1.0, 0.3343], ["H", 0.1667, 0.1667, 0.3343], ["H", 0.3333, 0.5, 0.3343], ["H", 0.5, 0.8333, 0.3343], ["H", 0.6667, 0.6667, 0.3343], ["H", 0.6667, 0.1667, 0.3343], ["H", 0.8333, 0.5, 0.3343], ["H", 0.0, 0.8333, 0.3343], ["H", 1.0, 0.3333, 0.3343], ["Ga", 0.0017, 0.4968, 0.0035], ["Ga", 0.1683, 0.8383, 0.9967], ["Ga", 0.9951, 0.9885, 0.998], ["Ga", 0.1659, 0.3288, 0.0006], ["Ga", 0.3276, 0.6608, 0.0008], ["Ga", 0.3338, 0.171, 0.0011], ["Ga", 0.5001, 0.499, 0.0024], ["Ga", 0.6642, 0.8344, 0.0021], ["Ga", 0.4925, 0.9958, 0.9981], ["Ga", 0.6715, 0.3353, 0.0006], ["Ga", 0.8411, 0.6652, 0.9999], ["Ga", 0.8235, 0.1585, 0.998], ["N", 0.1655, 0.6704, 0.0129], ["N", 0.3314, 0.0018, 0.0123], ["N", 0.1613, 0.1591, 0.0127], ["N", 0.3298, 0.4982, 0.0156], ["N", 0.4932, 0.8307, 0.014], ["N", 0.5033, 0.332, 0.0141], ["N", 0.6737, 0.6693, 0.0126], ["N", 0.8346, 0.9989, 0.0127], ["N", 0.6606, 0.1622, 0.0128], ["N", 0.8369, 0.501, 0.0149], ["N", 0.0034, 0.8297, 0.0136], ["N", 0.9942, 0.3243, 0.0129], ["Ga", 0.1674, 0.6688, 0.0541], ["Ga", 0.3332, 0.9998, 0.0536], ["Ga", 0.1654, 0.1652, 0.0539], ["Ga", 0.3327, 0.5003, 0.0551], ["Ga", 0.4985, 0.8333, 0.0544], ["Ga", 0.5007, 0.3329, 0.0546], ["Ga", 0.6685, 0.6675, 0.0541], ["Ga", 0.8347, 0.0008, 0.0538], ["Ga", 0.6656, 0.1657, 0.0536], ["Ga", 0.8335, 0.5006, 0.0551], ["Ga", 0.0011, 0.833, 0.054], ["Ga", 0.9989, 0.3309, 0.0541], ["N", 0.0, 0.5, 0.0676], ["N", 0.1667, 0.8333, 0.0676], ["N", 0.0, 0.0, 0.0676], ["N", 0.1667, 0.3333, 0.0676], ["N", 0.3333, 0.6667, 0.0676], ["N", 0.3333, 0.1667, 0.0676], ["N", 0.5, 0.5, 0.0676], ["N", 0.6667, 0.8333, 0.0676], ["N", 0.5, 0.0, 0.0676], ["N", 0.6667, 0.3333, 0.0676], ["N", 0.8333, 0.6667, 0.0676], ["N", 0.8333, 0.1667, 0.0676], ["Ga", 0.0, 0.5, 0.1085], ["Ga", 0.1667, 0.8333, 0.1085], ["Ga", 0.0, 0.0, 0.1085], ["Ga", 0.1667, 0.3333, 0.1085], ["Ga", 0.3333, 0.6667, 0.1085], ["Ga", 0.3333, 0.1667, 0.1085], ["Ga", 0.5, 0.5, 0.1085], ["Ga", 0.6667, 0.8333, 0.1085], ["Ga", 0.5, 0.0, 0.1085], ["Ga", 0.6667, 0.3333, 0.1085], ["Ga", 0.8333, 0.6667, 0.1085], ["Ga", 0.8333, 0.1667, 0.1085], ["N", 0.1667, 0.6667, 0.1218], ["N", 0.3333, 1.0, 0.1218], ["N", 0.1667, 0.1667, 0.1218], ["N", 0.3333, 0.5, 0.1218], ["N", 0.5, 0.8333, 0.1218], ["N", 0.5, 0.3333, 0.1218], ["N", 0.6667, 0.6667, 0.1218], ["N", 0.8333, 1.0, 0.1218], ["N", 0.6667, 0.1667, 0.1218], ["N", 0.8333, 0.5, 0.1218], ["N", 0.0, 0.8333, 0.1218], ["N", 1.0, 0.3333, 0.1218], ["Ga", 0.1667, 0.6667, 0.1627], ["Ga", 0.3333, 1.0, 0.1627], ["Ga", 0.1667, 0.1667, 0.1627], ["Ga", 0.3333, 0.5, 0.1627], ["Ga", 0.5, 0.8333, 0.1627], ["Ga", 0.5, 0.3333, 0.1627], ["Ga", 0.6667, 0.6667, 0.1627], ["Ga", 0.8333, 1.0, 0.1627], ["Ga", 0.6667, 0.1667, 0.1627], ["Ga", 0.8333, 0.5, 0.1627], ["Ga", 0.0, 0.8333, 0.1627], ["Ga", 1.0, 0.3333, 0.1627], ["N", 0.0, 0.5, 0.1761], ["N", 0.1667, 0.8333, 0.1761], ["N", 0.0, 0.0, 0.1761], ["N", 0.1667, 0.3333, 0.1761], ["N", 0.3333, 0.6667, 0.1761], ["N", 0.3333, 0.1667, 0.1761], ["N", 0.5, 0.5, 0.1761], ["N", 0.6667, 0.8333, 0.1761], ["N", 0.5, 0.0, 0.1761], ["N", 0.6667, 0.3333, 0.1761], ["N", 0.8333, 0.6667, 0.1761], ["N", 0.8333, 0.1667, 0.1761], ["Ga", 0.0, 0.5, 0.2169], ["Ga", 0.1667, 0.8333, 0.2169], ["Ga", 0.0, 0.0, 0.2169], ["Ga", 0.1667, 0.3333, 0.2169], ["Ga", 0.3333, 0.6667, 0.2169], ["Ga", 0.3333, 0.1667, 0.2169], ["Ga", 0.5, 0.5, 0.2169], ["Ga", 0.6667, 0.8333, 0.2169], ["Ga", 0.5, 0.0, 0.2169], ["Ga", 0.6667, 0.3333, 0.2169], ["Ga", 0.8333, 0.6667, 0.2169], ["Ga", 0.8333, 0.1667, 0.2169], ["N", 0.1667, 0.6667, 0.2303], ["N", 0.3333, 1.0, 0.2303], ["N", 0.1667, 0.1667, 0.2303], ["N", 0.3333, 0.5, 0.2303], ["N", 0.5, 0.8333, 0.2303], ["N", 0.5, 0.3333, 0.2303], ["N", 0.6667, 0.6667, 0.2303], ["N", 0.8333, 1.0, 0.2303], ["N", 0.6667, 0.1667, 0.2303], ["N", 0.8333, 0.5, 0.2303], ["N", 0.0, 0.8333, 0.2303], ["N", 1.0, 0.3333, 0.2303], ["H", 0.3333, 1.0, 0.2516], ["H", 0.1667, 0.1667, 0.2516], ["H", 0.3333, 0.5, 0.2516], ["H", 0.5, 0.8333, 0.2516], ["H", 0.6667, 0.6667, 0.2516], ["H", 0.6667, 0.1667, 0.2516], ["H", 0.8333, 0.5, 0.2516], ["H", 0.0, 0.8333, 0.2516], ["H", 1.0, 0.3333, 0.2516], ["Si", 0.3829, 0.9329, 0.8329], ["Si", 0.1841, 0.3299, 0.7043], ["O", 0.6175, 0.8386, 0.9646], ["Si", 0.7353, 0.4236, 0.8939], ["Si", 0.8789, 0.2074, 0.7718], ["O", 0.031, 0.0389, 0.8815], ["O", 0.4253, 0.6231, 0.8077], ["O", 0.3769, 0.1113, 0.9049], ["O", 0.5964, 0.5346, 0.8242], ["Si", 0.8009, 0.8815, 0.8428], ["N", 0.3018, 0.6388, 0.9596], ["O", 0.8621, 0.6941, 0.708], ["O", 0.8841, 0.0529, 0.8409], ["N", 0.7612, 0.8543, 0.8785], ["O", 0.455, 0.044, 0.8579], ["Si", 0.9989, 0.8599, 0.6345], ["Si", 0.4762, 0.4217, 0.847], ["O", 0.6901, 0.1696, 0.67], ["Si", 0.3306, 0.7196, 0.8735], ["Si", 0.8495, 0.8187, 0.6909], ["Si", 0.6668, 0.1522, 0.6364], ["O", 0.6843, 0.7105, 0.6761], ["O", 0.5143, 0.5263, 0.8725], ["O", 0.094, 0.5928, 0.7278], ["O", 0.7333, 0.3754, 0.9645], ["O", 0.9075, 0.6495, 0.96], ["O", 0.6322, 0.7979, 0.6227], ["N", 0.9039, 0.8026, 0.8467], ["O", 0.2806, 0.9596, 0.8134], ["Si", 0.6352, 0.9396, 0.798], ["Ga", 0.3216, 0.9806, 0.6395], ["O", 0.0348, 0.2458, 0.7797], ["N", 0.5183, 0.2716, 0.6793], ["Si", 0.4527, 0.3346, 0.7033], ["Si", 0.7712, 0.4282, 0.7777], ["O", 0.2627, 0.6159, 0.7682], ["N", 0.3465, 0.3906, 0.6904], ["Si", 0.2734, 0.6222, 0.7342], ["Si", 0.161, 0.4746, 0.9489], ["O", 0.8282, 0.5208, 0.8058], ["Si", 0.8716, 0.4869, 0.9486], ["O", 0.4552, 0.7598, 0.6736], ["O", 0.3395, 0.2017, 0.9608], ["O", 0.1256, 0.8222, 0.7696], ["Ga", 0.9522, 0.3431, 0.9043], ["O", 0.9839, 0.9874, 0.6221], ["O", 0.3281, 0.7826, 0.7185], ["N", 0.5758, 0.8804, 0.764], ["Si", 0.5671, 0.7367, 0.7522], ["N", 0.5903, 0.4893, 0.7181], ["O", 0.7829, 0.4103, 0.7003], ["Si", 0.2863, 0.5168, 0.7901], ["N", 0.5521, 0.6722, 0.9157], ["O", 0.8572, 0.152, 0.7395], ["O", 0.8847, 0.172, 0.8919], ["O", 0.9654, 0.9162, 0.9623], ["Si", 0.2473, 0.9736, 0.7808], ["O", 0.3581, 0.1608, 0.6264], ["O", 0.0307, 0.53, 0.6237], ["Ga", 0.5041, 0.5936, 0.6962], ["O", 0.3741, 0.3814, 0.917], ["O", 0.2609, 0.5538, 0.8661], ["N", 0.1822, 0.8679, 0.9543], ["Ga", 0.5293, 0.4584, 0.7587], ["Si", 0.4969, 0.1912, 0.7491], ["Si", 0.1719, 0.5451, 0.6371], ["N", 0.4717, 0.9772, 0.9565], ["O", 0.2019, 0.4605, 0.7231], ["O", 0.0151, 0.4806, 0.9629], ["Ga", 0.3522, 0.0554, 0.9405], ["O", 0.651, 0.286, 0.6244], ["Ga", 0.0189, 0.6728, 0.7505], ["N", 0.586, 0.1493, 0.7242], ["O", 0.2855, 0.7829, 0.8477], ["N", 0.1462, 0.861, 0.6242], ["O", 0.3229, 0.4052, 0.7728], ["O", 0.7684, 0.1128, 0.961], ["O", 0.7887, 0.495, 0.8643], ["N", 0.4513, 0.651, 0.728], ["Ga", 0.4906, 0.9603, 0.7406], ["N", 0.1876, 0.3445, 0.9613], ["O", 0.1284, 0.451, 0.9167], ["Si", 0.6309, 0.9815, 0.9479], ["Si", 0.3431, 0.3524, 0.9502], ["Si", 0.5856, 0.6581, 0.8062], ["Ga", 0.2992, 0.7913, 0.9403], ["Si", 0.3101, 0.7598, 0.6832], ["O", 0.3185, 0.6847, 0.6226], ["N", 0.5418, 0.4892, 0.6264], ["O", 0.3235, 0.3792, 0.836], ["N", 0.6834, 0.8285, 0.8158], ["O", 0.64, 0.2538, 0.8901], ["N", 0.6181, 0.6448, 0.7719], ["Si", 0.0059, 0.8203, 0.9425], ["Si", 0.9257, 0.8634, 0.8832], ["O", 0.4723, 0.282, 0.857], ["N", 0.9661, 0.7966, 0.9098], ["N", 0.5914, 0.3343, 0.7706], ["N", 0.8711, 0.4474, 0.9149], ["O", 0.8473, 0.335, 0.7744], ["Si", 0.4813, 0.1691, 0.8781], ["Si", 0.971, 0.1354, 0.8688], ["O", 0.5111, 0.9414, 0.8149], ["O", 0.9684, 0.8527, 0.6674], ["N", 0.5071, 0.9991, 0.6267], ["O", 0.1675, 0.4602, 0.8141], ["Ga", 0.8325, 0.6176, 0.8363], ["Ga", 0.1699, 0.2184, 0.7656], ["Si", 0.9388, 0.1238, 0.7141], ["O", 0.6473, 0.479, 0.9119], ["O", 0.3169, 0.9007, 0.6733], ["Ga", 0.4869, 0.6555, 0.9508], ["O", 0.4995, 0.7943, 0.8717], ["N", 0.8616, 0.9557, 0.7067], ["O", 0.7673, 0.0916, 0.7932], ["Ga", 0.0379, 0.4594, 0.6971], ["O", 0.0848, 0.2932, 0.8594], ["O", 0.7962, 0.1498, 0.6225], ["Ga", 0.5095, 0.3226, 0.642], ["Si", 0.6449, 0.2431, 0.6941], ["Si", 0.6148, 0.8176, 0.8953], ["O", 0.6279, 0.9446, 0.9158], ["Si", 0.5242, 0.5147, 0.9056], ["Ga", 0.4953, 0.8259, 0.6378], ["O", 0.3936, 0.2403, 0.7321], ["O", 0.1983, 0.0882, 0.7798], ["O", 0.288, 0.7524, 0.9037], ["O", 0.1844, 0.4116, 0.6263], ["N", 0.4832, 0.4943, 0.9645], ["Ga", 0.6729, 0.6645, 0.6381], ["Si", 0.2096, 0.4258, 0.8445], ["N", 0.3966, 0.0289, 0.7621], ["N", 0.0157, 0.2751, 0.692], ["Si", 0.7654, 0.5329, 0.7187], ["N", 0.8319, 0.5478, 0.751], ["O", 0.1199, 0.1899, 0.7262], ["O", 0.8512, 0.712, 0.6231], ["N", 0.1772, 0.5934, 0.6722]]}, "definitions": "The barrier for holes is the channel's valence edge less the insulator's, and that for electrons is the insulator's conduction edge less the channel's. By our own rule, the glass's valence edge passes over one filled level for every 20 anions, which in oxides usually puts it 0.2 to 0.7 eV under the highest, and with nitrogen can put it further. Its conduction edge passes over up to as many empty levels that are spread over fewer than ten atoms.", "run_times": ["r²SCAN and HSE06 on the channel's crystal (4 atoms): 11 s on 16 vCPUs (Intel Xeon).", "melt, quench and vibrations of the glass with PET-MAD, 6 runs (123 atoms): 2,145 to 3,449 s each on 4 vCPUs (AMD EPYC).", "r²SCAN relaxation of the glass in the DFT code, 6 runs (123 atoms): 153 to 529 s each on 16 vCPUs (AMD EPYC, Intel Xeon).", "levels of the glass in the DFT code, once with HSE06 and twice with dielectric-dependent PBE0, 6 runs (123 atoms): 252 to 461 s each on 16 vCPUs (AMD EPYC, Intel Xeon).", "melt and quench of the insulator on the channel with PET-MAD, 10 runs (306 atoms): 658 to 2,105 s each on 16 vCPUs (AMD EPYC, Intel Xeon).", "r²SCAN relaxation of the stack in the DFT code, 10 runs (396 atoms): 363 to 963 s each on 16 vCPUs (AMD EPYC, Intel Xeon)."]}